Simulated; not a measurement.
{"material": "amorphous SiO₂/largely crystalline HfO₂ with an oxide layer of 50% Ba and 50% P", "family": "dipole layers between amorphous silica and largely crystalline hafnia", "design": {"dopant": "P", "codopant": "Ba", "share": 50}, "added_cations_1e14_per_cm2": {"Ba": 3.63, "P": 3.63}, "method": "Learned potentials made this structure. NEP89 quenched the two films, and PET-MAD relaxed them, and then, with every mass set to 25 u, melted the middle of the stack at 5000 K, held it at 3200 K for 4.5 ps, cooled it to 1400 K in 9 ps and then to 100 K, and relaxed it. r²SCAN at 500 eV (PAW, Γ point, dipole correction) then relaxed it for up to 12 steps, towards 0.12 eV/Å. Atoms tagged 0 stayed where the potentials put them, and those tagged 2 moved as one body. The undoped stacks' and crystalline oxides' values were calculated beforehand in the DFT code, with the same PAW files. A threshold shift is the vacuum step of a blank, which is the same stack with a layer of HfO₂, less this stack's. In trials with P alone, no chain of bonds joined the silica to the hafnia in 3 of 16 cells. The shift of such a cell is that of two separate faces with the oxide between them, and not of a bonded gate stack.", "check_against_measurements": "This method missed its check: for six elements, differences between mean shifts were 0.32 V off, where 0.25 was allowed and predicting no change gives 0.44. That supports a large change's direction, and not its size. The other quantities are unchecked. No measured shift was compared for Ba. No measured shift was compared for P.", "limits": "There is no silicon channel, gate metal or fixed charge, and the layer was put at the interface by hand. The potentials have no explicit long-range electrostatics. PET-MAD's energies favour large dipoles more than r²SCAN's do, so it probably exaggerates differences between layers. The slab's free faces can set its gap. The melt's height is fixed by an assumed volume for each oxide, which the added thickness mostly repeats.", "note": "This is one small glass. Its step scatters from glass to glass by 0.6 to 1.2 V, depending on the layer, so only the mean of many is a prediction. A state's shares are as the DFT code divides it among the atoms, and another division would give other shares.", "zero_of_the_shifts": "The blank only adds HfO₂ to HfO₂, which should shift nothing, yet its vacuum step lies 0.26 ± 0.05 V from that of the stack with no layer, for an unknown cause. So the zero of these shifts is unsure by about that much, and those from the blank were mostly more negative than the measured ones.", "threshold_shift_of_all_cells_V": {"mean": -0.84, "standard_error": 0.082, "cells": 128, "mean_from_the_stack_with_no_layer": -0.575}, "r2SCAN": {"vacuum_step_hafnia_less_silica_eV": 1.218, "slab_gap_eV": 2.572, "highest_filled_state_shares": {"Si": 0.0, "O": 0.95, "Hf": 0.05, "P": 0.0, "Ba": 0.0}, "lowest_empty_state_shares": {"Si": 0.28, "O": 0.71, "Hf": 0.0, "P": 0.01, "Ba": 0.0}, "threshold_shift_V": -2.378, "largest_force_left_eV_per_angstrom": 0.109, "dopants": {"Ba": {"effective_coordination_number": 6.26, "oxygen_bond_angstrom": 2.742, "share_of_its_oxygens_on_Si": 0.24, "share_of_its_oxygens_on_Hf": 0.48}, "P": {"effective_coordination_number": 3.77, "oxygen_bond_angstrom": 1.534, "share_of_its_oxygens_on_Si": 0.33, "share_of_its_oxygens_on_Hf": 0.2}}, "Si_O_Si_bridges": 44, "oxygens_on_one_Si": 8, "O_O_bonds": 0}, "structure_from_the_learned_potentials": {"cell_angstrom": [10.5, 10.5, 30.0], "elements": "Si Si O O Si O Si O Si Si O O O O O O Si O O Si O O Si O O O O O Si O O O O Si O O Si Si O O Si O Si Si O O Si Si O O O O O O Si O O O O O O O Si O O Si O Si Si O O Si O O O O O O Hf O Hf O O O Hf O O O O O O O Hf O O Hf O O O Hf O Hf Hf Hf Hf O Hf O Hf Hf O Hf O O O O O Hf O O Hf Hf O O Hf Hf O O O O O O O O O Hf Hf O O O Hf O Hf Hf O O O P O P P Ba Ba Ba O O O O P O O Ba O O O O", "tags": "0101000011100001110111100100111111100110000111000101011000111001111011102221111221112111112212221111212212212112212121122121211112111222112111121111111111111111111111", "positions_angstrom": [[4.026, 0.804, 6.005], [7.232, 7.26, 11.104], [7.85, 9.579, 5.159], [6.378, 6.526, 12.264], [6.425, 9.243, 5.917], [7.815, 1.216, 8.373], [9.622, 6.257, 5.834], [5.628, 2.714, 8.653], [4.729, 8.589, 10.661], [2.844, 4.172, 11.509], [2.509, 5.755, 11.474], [0.784, 2.546, 5.314], [5.471, 4.987, 5.366], [0.204, 5.222, 5.134], [9.85, 6.064, 7.453], [6.191, 8.126, 10.196], [7.171, 2.531, 9.026], [1.514, 9.805, 9.159], [6.724, 6.075, 7.426], [7.132, 5.431, 8.856], [10.356, 4.539, 9.701], [3.609, 3.861, 10.118], [10.451, 3.971, 11.228], [9.876, 7.841, 5.488], [8.093, 5.905, 5.325], [4.51, 10.113, 10.147], [2.8, 4.302, 5.254], [1.184, 4.244, 7.327], [5.468, 7.427, 13.339], [7.943, 6.298, 9.979], [1.605, 6.268, 8.954], [9.437, 2.638, 11.431], [7.536, 2.899, 13.105], [4.692, 4.027, 8.958], [5.696, 5.145, 9.553], [3.598, 0.368, 7.539], [8.024, 10.09, 8.283], [2.24, 6.86, 10.322], [4.68, 8.52, 12.287], [4.524, 2.376, 5.849], [1.084, 0.961, 5.618], [5.212, 10.276, 5.533], [9.383, 9.387, 5.729], [8.748, 9.75, 11.31], [8.276, 8.31, 11.845], [2.658, 1.498, 9.591], [1.238, 4.073, 5.715], [2.177, 0.593, 8.327], [4.113, 4.438, 7.506], [2.688, 9.369, 18.119], [6.049, 7.687, 5.518], [3.611, 7.635, 9.977], [2.629, 0.649, 5.137], [8.301, 9.696, 9.781], [3.931, 2.165, 13.3], [6.734, 9.429, 7.519], [9.28, 9.691, 7.334], [1.032, 0.646, 7.205], [7.872, 3.957, 8.667], [1.427, 3.374, 11.45], [1.205, 7.924, 10.984], [10.432, 10.447, 5.036], [4.257, 4.004, 5.949], [3.606, 3.763, 12.896], [4.295, 6.815, 14.207], [1.19, 9.511, 10.71], [10.318, 10.049, 11.371], [0.467, 5.274, 8.347], [3.464, 0.68, 10.772], [8.112, 0.594, 12.1], [2.346, 10.271, 11.572], [6.55, 6.152, 5.832], [5.494, 9.858, 24.152], [7.96, 8.438, 22.81], [2.944, 9.981, 24.265], [1.338, 4.263, 18.099], [6.371, 6.404, 16.719], [0.156, 1.262, 22.182], [2.262, 8.323, 19.923], [10.467, 10.009, 24.308], [9.796, 1.434, 23.955], [0.805, 9.751, 16.367], [0.09, 8.189, 22.169], [1.129, 1.471, 18.534], [9.562, 4.772, 23.822], [1.181, 6.68, 20.476], [9.005, 1.078, 18.434], [7.895, 6.593, 21.025], [4.103, 1.575, 19.564], [0.223, 4.886, 22.14], [3.055, 6.639, 24.193], [7.984, 4.586, 22.638], [2.725, 2.76, 18.553], [0.559, 3.098, 24.102], [8.428, 6.464, 24.283], [6.715, 10.043, 22.582], [1.807, 3.148, 20.512], [9.446, 9.709, 20.056], [5.4, 5.255, 22.171], [0.533, 4.647, 19.855], [5.523, 1.382, 22.346], [5.907, 7.541, 19.861], [4.199, 8.321, 23.704], [1.888, 3.094, 22.576], [6.134, 8.342, 16.238], [2.711, 8.348, 22.289], [1.6, 10.044, 22.659], [9.559, 3.24, 20.118], [4.25, 1.134, 23.956], [6.002, 1.744, 20.099], [3.936, 7.406, 19.842], [9.621, 8.113, 23.86], [0.368, 6.524, 24.164], [5.571, 8.265, 21.899], [2.789, 4.886, 22.349], [6.961, 2.966, 21.355], [5.776, 1.825, 24.964], [5.97, 4.606, 17.557], [6.822, 10.429, 20.526], [8.646, 3.044, 24.664], [6.925, 6.413, 22.766], [7.824, 4.434, 20.323], [8.034, 0.954, 23.234], [4.11, 4.196, 17.719], [4.318, 5.022, 23.858], [7.761, 10.03, 18.564], [7.846, 9.187, 16.692], [6.269, 5.642, 19.322], [6.904, 3.308, 18.835], [3.475, 3.098, 24.027], [1.564, 10.06, 20.639], [7.889, 8.019, 19.045], [7.693, 1.509, 15.178], [5.547, 6.85, 24.14], [2.729, 1.23, 22.435], [1.682, 6.548, 22.595], [4.382, 0.175, 17.683], [6.211, 0.868, 18.165], [6.007, 4.377, 24.644], [3.296, 1.636, 16.998], [10.354, 1.11, 19.935], [5.608, 8.855, 18.34], [9.453, 7.662, 20.213], [6.836, 2.891, 23.724], [2.078, 7.606, 16.407], [2.839, 1.373, 14.059], [8.89, 5.012, 14.698], [8.052, 2.134, 11.889], [0.568, 3.748, 14.384], [10.246, 4.99, 14.034], [1.519, 8.741, 17.232], [10.321, 1.755, 16.244], [9.266, 6.836, 16.501], [2.732, 9.296, 14.24], [6.471, 3.721, 15.533], [5.413, 2.051, 14.051], [7.12, 2.37, 10.689], [6.502, 8.228, 14.271], [6.761, 2.527, 14.657], [0.649, 8.153, 18.413], [4.256, 1.61, 11.78], [2.762, 5.176, 15.452], [4.637, 9.685, 15.989], [9.434, 5.767, 19.228], [0.526, 6.263, 14.374], [10.017, 5.001, 12.39]]}, "structure_after_r2SCAN": {"cell_angstrom": [10.5, 10.5, 30.0], "elements": "Si Si O O Si O Si O Si Si O O O O O O Si O O Si O O Si O O O O O Si O O O O Si O O Si Si O O Si O Si Si O O Si Si O O O O O O Si O O O O O O O Si O O Si O Si Si O O Si O O O O O O Hf O Hf O O O Hf O O O O O O O Hf O O Hf O O O Hf O Hf Hf Hf Hf O Hf O Hf Hf O Hf O O O O O Hf O O Hf Hf O O Hf Hf O O O O O O O O O Hf Hf O O O Hf O Hf Hf O O O P O P P Ba Ba Ba O O O O P O O Ba O O O O", "tags": "0101000011100001110111100100111111100110000111000101011000111001111011102221111221112111112212221111212212212112212121122121211112111222112111121111111111111111111111", "positions_angstrom": [[4.026, 0.804, 6.005], [7.298, 7.254, 11.028], [7.85, 9.579, 5.159], [6.436, 6.5, 12.158], [6.425, 9.243, 5.917], [7.815, 1.216, 8.373], [9.622, 6.257, 5.834], [5.628, 2.714, 8.653], [4.786, 8.566, 10.522], [2.885, 4.189, 11.482], [2.584, 5.777, 11.427], [0.784, 2.546, 5.314], [5.471, 4.987, 5.366], [0.204, 5.222, 5.134], [9.85, 6.064, 7.453], [6.264, 8.105, 10.084], [7.177, 2.536, 9.0], [1.516, 9.81, 9.141], [6.724, 6.075, 7.426], [7.162, 5.415, 8.835], [10.356, 4.499, 9.653], [3.608, 3.862, 10.072], [10.489, 3.96, 11.188], [9.876, 7.841, 5.488], [8.093, 5.905, 5.325], [4.55, 10.1, 10.036], [2.8, 4.302, 5.254], [1.184, 4.244, 7.327], [5.553, 7.449, 13.214], [8.013, 6.283, 9.914], [1.595, 6.278, 8.936], [9.514, 2.599, 11.372], [7.612, 2.943, 13.011], [4.71, 4.031, 8.953], [5.734, 5.13, 9.544], [3.598, 0.368, 7.539], [8.024, 10.09, 8.283], [2.303, 6.869, 10.272], [4.715, 8.478, 12.132], [4.524, 2.376, 5.849], [1.084, 0.961, 5.618], [5.212, 10.276, 5.533], [9.383, 9.387, 5.729], [8.799, 9.746, 11.3], [8.35, 8.283, 11.774], [2.682, 1.505, 9.566], [1.238, 4.073, 5.715], [2.177, 0.593, 8.327], [4.113, 4.438, 7.506], [2.879, 9.575, 17.813], [6.049, 7.687, 5.518], [3.665, 7.614, 9.825], [2.629, 0.649, 5.137], [8.353, 9.718, 9.769], [4.022, 2.174, 13.222], [6.734, 9.429, 7.519], [9.28, 9.691, 7.334], [1.032, 0.646, 7.205], [7.881, 3.943, 8.588], [1.473, 3.392, 11.398], [1.303, 7.938, 10.969], [10.432, 10.447, 5.036], [4.257, 4.004, 5.949], [3.705, 3.768, 12.812], [4.409, 6.854, 14.115], [1.246, 9.519, 10.705], [10.37, 10.038, 11.366], [0.467, 5.274, 8.347], [3.544, 0.68, 10.714], [8.16, 0.597, 12.07], [2.424, 10.285, 11.516], [6.55, 6.152, 5.832], [5.75, 10.091, 23.837], [8.216, 8.671, 22.494], [3.201, 10.214, 23.95], [1.575, 4.476, 17.782], [6.628, 6.621, 16.444], [0.411, 1.506, 21.86], [2.522, 8.54, 19.653], [10.724, 10.242, 23.993], [10.052, 1.668, 23.64], [0.976, 9.897, 16.087], [0.348, 8.405, 21.846], [1.372, 1.676, 18.23], [9.819, 5.005, 23.507], [1.477, 6.878, 20.154], [9.244, 1.317, 18.138], [8.157, 6.834, 20.713], [4.326, 1.742, 19.266], [0.484, 5.12, 21.816], [3.312, 6.872, 23.878], [8.24, 4.82, 22.323], [2.966, 2.966, 18.294], [0.816, 3.331, 23.786], [8.685, 6.697, 23.968], [6.972, 10.276, 22.267], [2.077, 3.39, 20.193], [9.661, 9.959, 19.78], [5.668, 5.468, 21.846], [0.783, 4.888, 19.552], [5.78, 1.615, 22.031], [6.18, 7.784, 19.577], [4.455, 8.554, 23.388], [2.145, 3.327, 22.261], [6.356, 8.561, 16.002], [2.968, 8.581, 21.974], [1.857, 10.277, 22.344], [9.824, 3.474, 19.814], [4.507, 1.368, 23.641], [6.238, 1.965, 19.798], [4.208, 7.668, 19.502], [9.877, 8.346, 23.545], [0.625, 6.757, 23.849], [5.816, 8.504, 21.582], [3.046, 5.119, 22.033], [7.259, 3.155, 21.028], [6.033, 2.058, 24.649], [6.19, 4.834, 17.319], [7.052, 10.65, 20.201], [8.903, 3.277, 24.349], [7.181, 6.646, 22.45], [8.083, 4.656, 20.034], [8.291, 1.187, 22.919], [4.34, 4.423, 17.526], [4.575, 5.255, 23.542], [7.998, 10.273, 18.256], [8.075, 9.405, 16.375], [6.518, 5.885, 19.043], [7.153, 3.544, 18.535], [3.731, 3.332, 23.711], [1.808, 10.288, 20.329], [8.148, 8.253, 18.724], [7.775, 1.593, 15.088], [5.804, 7.084, 23.824], [2.985, 1.463, 22.119], [1.939, 6.781, 22.28], [4.599, 0.407, 17.393], [6.438, 1.101, 17.85], [6.263, 4.61, 24.328], [3.553, 1.889, 16.698], [10.598, 1.339, 19.643], [5.865, 9.1, 18.04], [9.704, 7.917, 19.92], [7.092, 3.124, 23.409], [2.2, 7.74, 16.223], [2.883, 1.385, 13.908], [9.096, 4.959, 14.697], [8.117, 2.136, 11.834], [0.821, 3.886, 14.175], [10.388, 5.067, 13.926], [1.681, 8.93, 17.0], [10.549, 1.922, 15.98], [9.437, 7.0, 16.361], [2.876, 9.304, 14.098], [6.55, 3.845, 15.341], [5.498, 2.081, 13.969], [7.176, 2.378, 10.646], [6.606, 8.352, 14.005], [6.838, 2.594, 14.567], [0.814, 8.401, 18.198], [4.373, 1.597, 11.7], [2.865, 5.287, 15.4], [4.835, 9.877, 15.71], [9.691, 6.002, 18.922], [0.587, 6.396, 14.176], [10.027, 5.024, 12.296]]}, "run_times": ["melt and quench of 2 cells with the learned potential PET-MAD, 64 runs (166 atoms): 2,567 to 7,205 s each on 4 vCPUs (AMD EPYC, Intel Xeon).", "r²SCAN relaxation, 128 runs (166 atoms): 124 to 1,775 s each on 16 vCPUs (AMD EPYC, Intel Xeon).", "HSE06 single point, 4 runs (166 atoms): 391 to 830 s each on 16 vCPUs (AMD EPYC)."]}